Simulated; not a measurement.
{"formula": "CuMn4O8", "space_group": "C2/m", "property": "band gap", "method": {"name": "HSE06, without phonons or spin–orbit coupling", "program": "dft", "known_error": "In our tests on 44 magnetic insulators of 3d metals, HSE06 missed the measured gap, mostly an edge of absorption, by 0.7 eV on average, and was usually too wide."}, "notes": ["The least direct gap is taken within one spin.", "HSE06's band edges were sought on its k-mesh, at points where the ground state's bands lie at or near their edges, and where its own levels pointed to a narrower gap. So a place that symmetry doesn't fix is usually taken from those bands, and is only rough.", "Coordinates of k are in the reciprocal axes of the conventional cell.", "The remaining notes are on the crystal's structure and ground state.", "r²SCAN binds monovalent Cu in oxides too weakly against divalent Cu and the metal, by about 0.1 eV for each Cu atom in our test against measurement. So it makes Cu₂O unstable against CuO and Cu, though the real one is stable.", "r²SCAN+U can choose the wrong magnetic order, or give one to a crystal that really has none."], "values": {"band_gap_eV": 2.47, "gap_type": "indirect", "valence_top_at": "Γ", "conduction_bottom_at": "near k = (1, 0.2, 0)", "least_direct_gap_eV": 2.61, "least_direct_gap_at": "near k = (0.67, 0, −0.33)", "sizes_of_the_largest_moments_within_atomic_spheres_μB": {"Mn": 3.32, "Cu": 0.73}}, "structure": {"cell": {"a": 9.96, "b": 5.67, "c": 7.147, "beta": 131.35}, "sites": [["Cu", "2a", 0, 0, 0], ["Mn", "4h", 0, 0.2494, 0.5], ["Mn", "4i", 0.2642, 0, 0.9917], ["O", "4i", 0.1747, 0, 0.6652], ["O", "4i", 0.332, 0, 0.3173], ["O", "8j", 0.0844, 0.2278, 0.8887]], "relaxed_in": "r²SCAN+U (U = 1.7 eV on Mn)", "starting_structure": "a calculated one from the Alexandria database"}, "ground_state": {"method": "r²SCAN+U", "program": "dft", "energy_above_hull_meV_per_atom": 53, "band_gap_eV": 0.69, "magnetic_order": "ferrimagnetic"}, "notes_on_the_results": {"notes": ["Both edges belong to the majority spin.", "The remaining notes are on the crystal's structure and ground state.", "The crystal lies 53 meV per atom above another structure of this formula, one from our own calculations in space group Pmn2_1."]}, "run_times": {"this_property": ["HSE06 single point with band energies (13 atoms, 45 k-points, bands at 5 k-points, spin-polarised): 26 s on 16 vCPUs (AMD EPYC)."]}}